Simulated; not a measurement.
{"formula": "KSmP4O12", "space_group": "C2/c", "property": "lattice thermal conductivity", "of": {"temperature_K": 300}, "method": {"name": "the phonons' Boltzmann equation with three-phonon, four-phonon and isotope scattering, and wave-like tunnelling between branches, on forces from r²SCAN", "program": "Our DFT code, phono3py 4.13 and FourPhonon 1.3, with our own scripts for the force constants", "known_error": "In our test of r²SCAN near 300 K on 7 crystals with such strongly damped phonons, it was typically a factor of 1.4 from the measured value, and mostly too low."}, "notes": ["The conductivity is a mean over directions, for the perfect lattice as it is at 0 K, whether or not that survives to this temperature.", "The force constants were fitted to the forces in 70 randomly displaced supercells, with Born charges found by perturbation theory in our DFT code with r²SCAN.", "The strongest bonds set the cubic forces' share, which says little of a loosely held atom.", "The carriers' medians are weighted by the heat that each mode carries, and that of the free path needn't be the product of the other two. These medians follow whichever modes still carry the heat, so more scattering can raise them.", "Branches are counted from the lowest at each wavevector.", "The phonons' mesh has 150 wavevectors, and a listed mode's share of the heat is that of all its equivalent wavevectors together. The modes nearest Γ also stand for the longer waves that the mesh misses, so their shares, and those of the lowest frequencies, depend on the mesh. The four-phonon rates are sampled at random, so the lifetime and share of a mode that is scattered mostly that way can be far off.", "Tunnelling between branches is in the conductivity, and is left out of the shares of the heat and of the medians.", "The 4f levels of Sm, which scatter phonons and hold heat in a real crystal, are left out.", "Wavevectors q are in the reciprocal axes of the conventional cell.", "Our tests of these vibrations against measurement had no crystal with a partly filled 4f shell in the core.", "The remaining notes are on the crystal's structure and ground state.", "Sm is calculated as trivalent, with its 4f electrons held in the core, so their moment and levels are left out. Its PAW file is pslibrary's, regenerated with an added f projector that was set by agreement with VASP.", "Sm's empty 4f level may really lie below the conduction band, and narrow the gap.", "The gap in r²SCAN is usually too narrow, unless a real 4f level lies inside it."], "caution": "Some of these results are doubtful; see the notes after them.", "values": {"conductivity_W_per_m_K": 1.1, "conductivity_by_axis_W_per_m_K": {"a": 1.3, "b": 1.1, "c": 1.1}, "isotopically_pure_conductivity_W_per_m_K": 1.1, "conductivity_in_100_nm_grains_W_per_m_K": 1.1, "conductivity_by_axis_within_one_100_nm_grain_W_per_m_K": {"a": 1.2, "b": 1.0, "c": 1.0}, "frequency_below_which_heat_is_carried_in_100_nm_grains_cm-1": {"50%": 63, "90%": 484}, "percent_of_heat_by_the_lowest_three_branches_in_100_nm_grains": 27, "lattice_thermal_diffusivity_mm2_per_s": 0.57, "isochoric_heat_capacity_MJ_per_m3_K": 2.0, "heat_carriers": {"median_free_path_nm": 5.0, "median_speed_km_per_s": 2.2, "median_lifetime_ps": 2.2, "percent_of_heat_capacity_that_carries_half_the_heat": 1.5}, "frequency_below_which_heat_is_carried_cm-1": {"50%": 59, "90%": 463}, "percent_of_heat_by_frequency_cm-1": {"0 to 100": 71, "100 to 200": 10, "200 to 300": 2, "300 to 400": 5, "400 to 500": 5, "500 to 600": 3, "over 600": 4}, "percent_of_heat_by_branch": {"1": 3, "2": 10, "3": 16, "4": 14, "5": 16, "6": 5, "7 to 108": 35}, "modes_that_carry_the_most_heat": [{"branch": 4, "at": "q = (0, 1/3, 0)", "equivalent_wavevectors": 2, "frequency_cm-1": 36, "speed_km_per_s": 3.8, "lifetime_ps": 9.2, "percent_of_heat": 4.3}, {"branch": 2, "at": "q = (1/5, 0, 0)", "equivalent_wavevectors": 2, "frequency_cm-1": 29, "speed_km_per_s": 3.2, "lifetime_ps": 14, "percent_of_heat": 3.9}, {"branch": 5, "at": "q = (1/5, 1/3, 0)", "equivalent_wavevectors": 4, "frequency_cm-1": 57, "speed_km_per_s": 4.0, "lifetime_ps": 3.5, "percent_of_heat": 2.8}, {"branch": 5, "at": "q = (0, 1/3, 1/5)", "equivalent_wavevectors": 4, "frequency_cm-1": 55, "speed_km_per_s": 4.1, "lifetime_ps": 3.3, "percent_of_heat": 2.7}, {"branch": 3, "at": "q = (0, 1/3, 0)", "equivalent_wavevectors": 2, "frequency_cm-1": 28, "speed_km_per_s": 2.8, "lifetime_ps": 9.9, "percent_of_heat": 2.6}, {"branch": 5, "at": "q = (1/5, 0, −1/5)", "equivalent_wavevectors": 2, "frequency_cm-1": 44, "speed_km_per_s": 4.3, "lifetime_ps": 4.5, "percent_of_heat": 2.4}, {"branch": 5, "at": "q = (1/5, 1/3, −1/5)", "equivalent_wavevectors": 4, "frequency_cm-1": 55, "speed_km_per_s": 4.1, "lifetime_ps": 2.6, "percent_of_heat": 2.1}, {"branch": 4, "at": "q = (0, 0, 1/5)", "equivalent_wavevectors": 2, "frequency_cm-1": 35, "speed_km_per_s": 4.9, "lifetime_ps": 4.1, "percent_of_heat": 2.1}], "heat_capacity_weighted_anharmonic_linewidth_percent_of_frequency": 4.4, "cubic_forces_at_classical_thermal_displacements_percent_of_harmonic": 13, "four_phonon_percent_of_heat_carrying_phonons_scattering": 18, "tunnelling_percent_of_conductivity": 34}, "structure": {"cell": {"a": 7.866, "b": 12.402, "c": 10.566, "beta": 110.7}, "sites": [["K", "4e", 0, 0.1838, 0.25], ["Sm", "4e", 0, 0.8804, 0.25], ["P", "8f", 0.0422, 0.3287, 0.9996], ["P", "8f", 0.2172, 0.4772, 0.4402], ["O", "8f", 0.0595, 0.2437, 0.5974], ["O", "8f", 0.0691, 0.4278, 0.9132], ["O", "8f", 0.0932, 0.3728, 0.4281], ["O", "8f", 0.151, 0.0135, 0.4184], ["O", "8f", 0.2112, 0.2988, 0.1133], ["O", "8f", 0.2192, 0.0259, 0.6757]], "relaxed_in": "r²SCAN", "starting_structure": "a measured one from the Crystallography Open Database"}, "ground_state": {"method": "r²SCAN", "program": "our DFT code", "energy_above_hull_meV_per_atom": 0, "magnetic_order_without_4f_moments": "none"}, "notes_on_the_results": {"notes": ["The conductivity would be 23% higher without four-phonon scattering, and unchanged in the relaxation-time approximation.", "Our own correction for the longest sound waves, which phono3py's mesh samples poorly, gives 9% of the conductivity.", "The grains' walls are taken to scatter every phonon. The conductivity in grains includes 0.39 W/(m K) of tunnelling, which was calculated again with the walls' scattering added to the modes' widths. The values by axis within one grain include tunnelling.", "Tunnelling isn't calculated again for the mean values without four-phonon scattering and with one isotope of each element, but is held at 0.39 W/(m K).", "By the fitted force constants, the lowest optical mode at Γ is 18 cm⁻¹, with 70% of its kinetic energy on K and 19% on O; and the lowest mode of the waves that double the cell, at q = (0, 0, 1/2), is 26 cm⁻¹, with 68% of its kinetic energy on K and 17% on O. Under 40 cm⁻¹ the fit can be off by tens of cm⁻¹, and can hide a weak instability. A mode can be low because its atoms are heavy, so these shares needn't show which atom is held most loosely.", "At 300 K its phonons are strongly damped. Heat then also shifts their frequencies, which is left out, and can change the value by a third or more.", "In its harmonic spectrum, by frozen waves, a mode at Γ or on the zone's boundary is too soft, beside the calculation's noise, to be sure of its frequency or that it's real."]}, "run_times": {"this_property": ["Drawing of randomly displaced supercells: 4 s on 4 vCPUs (AMD EPYC).", "Our DFT code, r²SCAN single point, 72 runs: from 10 s (144 atoms, 1 k-point) to 61 s (180 atoms, 6 k-points) on 16 vCPUs (AMD EPYC), summing to 24 min.", "Our DFT code, r²SCAN single point, 2 runs (108 atoms, 1 k-point): 18 to 21 s each on 4 vCPUs (AMD EPYC).", "Our DFT code, r²SCAN DFPT permittivity and Born charges with their ground state (36 atoms, 3×3×3 k-mesh): 3.9 min on 16 vCPUs (AMD EPYC).", "phono3py and FourPhonon, phonon Boltzmann transport with three-phonon scattering and randomly sampled four-phonon processes, after a fit of force constants to given forces (36 atoms, 150 three-phonon q-points): 18 min on 16 vCPUs (AMD EPYC).", "Together these used 12 vCPU-hours."]}}